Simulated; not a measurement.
{"formula": "SCl2", "space_group": "P2_12_12_1", "property": "lattice thermal conductivity", "of": {"temperature_K": 300}, "method": {"name": "the phonons' Boltzmann equation by relaxation times, with three-phonon and isotope scattering, and wave-like tunnelling between branches, on forces from r²SCAN+rVV10", "program": "The DFT code and phono3py 4.13, with our own scripts for the force constants", "known_error": "In our tests near 300 K, some in PBEsol, crystals that were too anharmonic for this method or had imaginary modes came out at 0.3 to 4 times the measured value."}, "notes": ["An element's sites are numbered in the order in which the structure lists them.", "Wavevectors q are in the reciprocal axes of the conventional cell.", "The remaining notes are on the crystal's structure and ground state.", "In a crystal of molecules, the gap in r²SCAN+rVV10 was typically 35 to 45% narrower than by G₀W₀ in our tests."], "caution": "Some of these results are doubtful; see the notes after them.", "values": {}, "structure": {"cell": {"a": 3.935, "b": 9.08, "c": 16.913}, "sites": [["S", "4a", 0.1292, 0.2088, 0.3552], ["S", "4a", 0.2342, 0.3031, 0.8096], ["Cl", "4a", 0.0227, 0.52, 0.0917], ["Cl", "4a", 0.0288, 0.2974, 0.921], ["Cl", "4a", 0.0585, 0.4982, 0.7669], ["Cl", "4a", 0.0684, 0.8646, 0.0734]], "relaxed_in": "r²SCAN+rVV10", "starting_structure": "a calculated one from the Materials Project"}, "ground_state": {"method": "r²SCAN+rVV10", "program": "dft", "energy_above_hull_meV_per_atom": 61, "magnetic_order": "none"}, "notes_on_the_results": {"notes": ["The conductivity isn't settled, since the fitted force constants give imaginary phonons, among them one of 11i cm⁻¹ at q = (0, 0, 1/3) (in the Brillouin zone of P2_12_12_1), with 67% of its kinetic energy on Cl (18% on Cl2 and 17% on Cl1) and 33% on S (17% on S1 and 16% on S2), so the crystal may be unstable at 0 K in this method, though the error from the fit or the k-points can be as large in a soft mode.", "With the imaginary modes simply left out, phono3py gives 0.31 W/(m K) at 300 K, as a mean over directions, with principal values from 0.27 to 0.37. That is by relaxation times and tunnelling, and without four-phonon scattering. It may be far off, and counts as no value. In our test in DFT, five real crystals with modes of up to 110i cm⁻¹ came out at 0.3 to 1.9 times their measured conductivities.", "A separate calculation of its harmonic spectrum, by frozen waves, found no imaginary mode at its own wavevectors.", "The remaining notes are on the crystal's structure and ground state.", "The crystal's relaxation moved far from the starting structure."]}, "run_times": {"this_property": ["Drawing of randomly displaced supercells: 2 s on 4 vCPUs (AMD EPYC).", "r²SCAN+rVV10 single point, 74 runs: from 5 s (72 atoms, 2 k-points) to 38 s (120 atoms, 4 k-points) on 16 vCPUs, summing to 20 min.", "r²SCAN DFPT permittivity and Born charges with their ground state (24 atoms, 36 k-points, further k-points of its own for the field's response): 45 s on 16 vCPUs (Intel Xeon).", "phono3py, harmonic phonons, after a fit of force constants to given forces (24 atoms, 273 q-points): 3.3 min on 16 vCPUs (AMD EPYC).", "phono3py, phonon Boltzmann transport by relaxation times with three-phonon scattering, after a fit of force constants to given forces (24 atoms, 273 q-points): 4.7 min on 16 vCPUs (AMD EPYC).", "Together these used 7.7 vCPU-hours."]}}